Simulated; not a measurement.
{"material": "amorphous B₃₉N₃₉C₂₂ at 2.855 g/cm³", "family": "covalent amorphous films", "design": {"base": "B", "second": "N", "second_percent": 39, "third": "C", "third_percent": 22, "fourth": null, "fourth_percent": 0, "packing": 79}, "nominal_atomic_percent": {"B": 39.0, "C": 22.0, "N": 39.0}, "method": "Learned potentials (NEPs) cooled 6 melts of about 100 atoms (starting temperature 4600 to 4900 K) at 10 to 170 K/ps, at the design's density. Of several coolings of each, the amorphous one of lowest energy was annealed by the learned potential PET-MAD. The amorphous ones were 5 from NEP89. r²SCAN+rVV10 then relaxed each glass's atoms at 0 K. Springs hindered gas molecules from forming while it was hot, and where there is Si they also hinder any O from bonding to C or H. The density is an input. So fast a quench leaves far more dangling bonds than a real film has, and the composition may really crystallise or unmix. VASP then calculated the cells in r²SCAN+rVV10 at one k-point, without spin. A cell counts as relaxed if no force is over 0.15 eV/Å. A learned potential proposes how the ions follow a strain or a field, and directions in which it slides are pinned. That can leave one cell's modulus a fifth too high. The moduli are Voigt's averages, an upper bound. Neighbours are counted within 0.4 Å of the sum of their covalent radii but not across four-membered rings, and their means are over the atoms other than hydrogen. The mean bond length averages each kind of bond's median, and leaves out bonds to hydrogen. The formation energy is from the elements' crystals and molecules, whose runs had their own cutoff and k-meshes, with no correction. The electrons' responses are plain r²SCAN's. The spectrum is of independent electrons on a finer mesh, with the empty bands raised by HSE06's shift. The index is at 633 nm, from ε∞ in a finite field, with that spectrum's dispersion. A defect's absorption can pull a cell's index below √ε∞.", "check_against_measurements": {"summary": "Against measurements on deposited films, at their measured densities, this method's mean error, and its root-mean-square error in a change, were: Young's modulus 15% high and 31% (9 cases, and 4 with no value); index 31% high and 76% (10 cases, and 7 with no value); dielectric constant κ 4% low and 23% (13 cases, and 1 with no value). Over amorphous materials of all sorts, they were 1% high and 2% for 50 bond lengths, and 1% high and 13% for 53 coordination numbers. The index did no better than predicting no change. No formation energy or thermal conductivity was compared.", "properties": {"Young's modulus": {"bar": "missed, with an error in a change of 31%, against a bar of 22% and 143% for predicting no change", "least_change_taken_as_resolved": "37%"}, "dielectric constant κ": {"bar": "missed, with an error in a change of 23%, against a bar of 15% and 40% for predicting no change", "least_change_taken_as_resolved": "27%"}, "mean bond length": {"bar": "missed, with an error in a change of 2.7% among films, against a bar of 2% and 22% for predicting no change", "least_change_taken_as_resolved": "4%"}, "mean coordination number": {"bar": "missed, with an error in a change of 13% (15% among films), against a bar of 10% and 69% for predicting no change", "least_change_taken_as_resolved": "17%"}}, "failed": {"refractive index": "an error in a change of 76%, against a bar of 3.5% and 18% for predicting no change"}}, "caution": "Some of these results are doubtful; see the notes after them.", "density_g_per_cm3": {"mean": 2.855, "standard_error": 0.0, "cells": 5}, "youngs_modulus_gpa": {"mean": 421.238, "standard_error": 8.921, "cells": 5}, "refractive_index": {"mean": 2.498, "standard_error": 0.051, "cells": 2}, "mean_coordination": {"mean": 3.468, "standard_error": 0.02, "cells": 5}, "mean_bond_length_angstrom": {"mean": 1.51, "standard_error": 0.005, "cells": 5}, "formation_energy_ev_per_atom": {"mean": -0.467, "standard_error": 0.009, "cells": 5}, "pressure_gpa": {"mean": 5.985, "standard_error": 1.844, "cells": 5}, "reuss_lower_bound_on_youngs_modulus_gpa": 370.326, "neighbours": {"B": {"B": {"number": 0.154, "median_distance_angstrom": 1.914}, "C": {"number": 0.508, "median_distance_angstrom": 1.609}, "N": {"number": 2.938, "median_distance_angstrom": 1.505}}, "C": {"B": {"number": 0.9, "median_distance_angstrom": 1.609}, "C": {"number": 1.873, "median_distance_angstrom": 1.479}, "N": {"number": 0.7, "median_distance_angstrom": 1.382}}, "N": {"B": {"number": 2.938, "median_distance_angstrom": 1.505}, "C": {"number": 0.395, "median_distance_angstrom": 1.382}}}, "notes_on_the_results": {"remarks": ["1 of the 6 melts ended with crystallites or stacked layers, and is left out.", "Cell 2 gave no response to a field. The electrons didn't reach self-consistency.", "Cell 3 gave no ions' response. The learned potential, which proposes the ions' moves, kept sliding into other minima.", "HSE06's highest filled and lowest empty levels at Γ, which may be a defect's, lie 0.28, 1.66, 2.30 eV apart in the cells. It puts the six levels on each side of the gap 0.79 eV further apart, on average, than r²SCAN does.", "The cells' own indices are 2.449, 2.551.", "These cells' mean spectrum absorbs at the index's wavelength (α is about 20,000 cm⁻¹), so that figure is the real part."]}, "run_times": ["melt and quenches on learned NEPs in LAMMPS, and an anneal on PET-MAD-S 1.6, 6 runs (100 atoms): 4,984 to 5,766 s each on 4 vCPUs (AMD EPYC).", "r²SCAN+rVV10 relaxation in VASP, 5 runs (100 atoms): 222 to 600 s each on 16 vCPUs (AMD EPYC, Intel Xeon).", "r²SCAN response to a field in VASP, with no result: 2,303 s on 16 vCPUs (AMD EPYC).", "r²SCAN+rVV10 elastic constants in VASP, 5 runs (100 atoms): 463 to 760 s each on 16 vCPUs (AMD EPYC, Intel Xeon).", "HSE06 levels in VASP, 3 runs (100 atoms): 55 to 94 s each on 16 vCPUs (AMD EPYC).", "r²SCAN optical spectrum in VASP, 3 runs (100 atoms): 205 to 324 s each on 16 vCPUs (AMD EPYC).", "r²SCAN response to a field in VASP, 2 runs (100 atoms): 576 to 656 s each on 16 vCPUs (AMD EPYC).", "r²SCAN+rVV10 force constants in VASP, with no result: 328 s on 16 vCPUs (AMD EPYC).", "r²SCAN+rVV10 force constants in VASP (100 atoms): 476 s on 16 vCPUs (AMD EPYC)."]}